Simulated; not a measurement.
{"formula": "CrSb2F", "space_group": "I4/mmm", "property": "orbital make-up of the electronic states", "method": {"name": "r²SCAN, with Löwdin's projections of the states", "program": "our DFT code", "known_error": "In our tests on 61 crystals, our DFT code and VASP agreed within 0.05 eV on a centre and 1 point on a share nine times in ten, but another choice of orbitals often changes a share by 10 to 60% of itself, and typically moves a centre by 0.1 eV, or by 0.3 for an early metal's d and 0.7 for a metal's p."}, "notes": ["Our DFT code projects the states on free atoms' orbitals, made orthogonal by Löwdin's method, and our own script averages over energy, so counts and shares are approximate.", "A shell's centre is the mean energy of the middle 80% of its filled states, over all its element's atoms, and its marks are the means around their 10% and 90% points. Its count includes its share of the bonds, so a formally empty shell has one too.", "What a shell has below the lowest energy that is counted, as in the 2s bands of N, O and F, is left out, so its count can be short.", "Energies are from the Fermi level, and states are counted down to −12 eV, or −17 for Sb 5s. A shell may have gaps between its marks, so its centre is a mean and needn't be a level. Weight in a distant band can pull a mark far out, and the centre too.", "Densities of states are of both spins, and are converged to about 5%, except beside narrow peaks and in dips. Those at the Fermi level are averaged over about 0.1 eV, so beside a steep edge they take in its tail.", "The rest of the states lies in shells that aren't named, such as most elements' outer s, or in no orbital, as between the atoms. Most metals' empty p shells aren't projected on, so their neighbours' counts and shares take in part of that weight.", "These states are calculated without spin–orbit coupling, which would split Sb 5p.", "The remaining notes are on the crystal's structure and ground state.", "r²SCAN can give a metal moments that are too large, or that the real one lacks, and can choose the wrong order."], "caution": "The crystal's structure or ground state is in some doubt; see the notes after the results.", "values": {"filled_shells": {"Cr 3d": {"electrons_per_atom": 4.9, "centre_eV": -1.89, "lower_mark_eV": -4.1, "upper_mark_eV": -0.9}, "Sb 5s": {"electrons_per_atom": 1.7, "centre_eV": -9.11, "lower_mark_eV": -11.1, "upper_mark_eV": -3.7}, "Sb 5p": {"electrons_per_atom": 3.0, "centre_eV": -3.06, "lower_mark_eV": -7.0, "upper_mark_eV": -0.7}, "F 2p": {"electrons_per_atom": 5.7, "centre_eV": -3.72, "lower_mark_eV": -5.2, "upper_mark_eV": -1.7}}, "states_at_the_fermi_level_per_eV_per_atom": 0.22, "mean_states_per_eV_per_atom_in_ranges_from_the_fermi_level": {"−1.5 to 0 eV": 0.61, "−0.3 to 0 eV": 0.27, "0 to 0.3 eV": 0.25, "0 to 1.5 eV": 0.39}, "shares_at_the_fermi_level_percent": {"Sb 5p": 57, "Cr 3d": 27, "F 2p": 5, "Sb 5s": 5, "the rest": 7}, "states_at_the_fermi_level_per_eV_per_atom_of_its_element": {"Cr 3d": 0.23, "Sb 5s": 0.02, "Sb 5p": 0.25, "F 2p": 0.043}}, "structure": {"cell": {"a": 4.499, "c": 7.215}, "sites": [["Cr", "2a", 0, 0, 0], ["Sb", "4d", 0, 0.5, 0.25], ["F", "2b", 0, 0, 0.5]], "relaxed_in": "r²SCAN", "starting_structure": "a calculated one from the Alexandria database"}, "ground_state": {"method": "r²SCAN", "program": "our DFT code", "energy_above_hull_meV_per_atom": 594, "magnetic_order": "antiferromagnetic"}, "notes_on_the_results": {"notes": ["Within 1.5 eV of the Fermi level the density of states, per eV and atom and averaged over about 0.1 eV, is highest (1.40) at the lower end of that range. Within 1.5 eV of the Fermi level it is lowest (0.22) at the Fermi level.", "The remaining notes are on the crystal's structure and ground state.", "The crystal's relaxation began in space group Fm-3m with 4 atoms in the primitive cell, and didn't keep that symmetry.", "Against the structure on which the magnetic orders were first compared, the lowest one's relaxation strains the crystal by up to 8.3%."]}, "run_times": {"this_property": ["Our DFT code, r²SCAN single point with density of states (8 atoms, 320 k-points, 2,025-point k-mesh for the density of states, spin-polarised): 17 s on 16 vCPUs (AMD EPYC)."]}}